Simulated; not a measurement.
{"formula": "Na3MnCr2Te6", "space_group": "C2/m", "property": "relaxed structure and formation energy", "method": {"name": "r²SCAN+rVV10", "program": "dft"}, "notes": ["A learned potential took the relaxation's first steps, and DFT finished it. No distortion of lower symmetry was looked for, except any that an order of spins or orbitals brings, so the crystal may be unstable against one.", "The values with spin–orbit coupling rest on a further run, with no atom moved and the spins started along c. All the others leave it out.", "The hull is built from a list of measured and predicted phases of these elements, in the same method. Most of those were relaxed by a learned potential and then loosely by DFT, which in a few left the potential's cell as it was.", "In our tests the cohesive energies of 22 transition metals missed by 0.4 eV per atom on average, and a compound carries its elements' errors in proportion.", "The states at the Fermi level are averaged over about 0.1 eV.", "A label such as Na1 counts that element's sites, in the structure's order.", "Our list of phases has no other structure of this formula, so none was compared.", "r²SCAN+rVV10 can give a metal moments that are too large, or that the real one lacks, and can choose the wrong order."], "values": {"formation_energy_eV_per_atom": -0.724, "energy_above_hull_meV_per_atom": 24, "cohesive_energy_eV_per_atom": 3.17, "band_gap_eV": 0.0, "states_at_fermi_level_per_eV_per_atom": 0.38, "unenhanced_sommerfeld_coefficient_mJ_per_K2_per_mol_of_atoms": 0.89, "density_g_per_cm3": 5.26, "volume_Å3_per_atom": 26.13, "magnetic_order": "ferromagnetic", "kind_of_order_is_decided_in_this_method": true, "net_moment_μB_per_formula_unit": 10.01, "formation_energy_with_spin_orbit_eV_per_atom": -0.722, "band_gap_with_spin_orbit_eV": 0.0, "states_at_fermi_level_with_spin_orbit_per_eV_per_atom": 0.31, "dimensions_of_bonding": 3, "is_polar": false, "nearest_neighbours_Å": {"Cr–Te": 2.76, "Mn–Te": 2.82, "Na–Te": 3.14}, "neighbours": {"Na1": "6 Te (2 at 3.14 and 4 at 3.20 Å) [NaTe₆ octahedron, angles 78 to 102°]", "Na2": "6 Te (2 at 3.17, 2 at 3.18 and 2 at 3.21 Å) [NaTe₆ octahedron, angles 78 to 102°]", "Mn": "6 Te (4 at 2.82 and 2 at 2.85 Å) [MnTe₆ octahedron, angles 86 to 94°]", "Cr": "6 Te (4 at 2.76 and 2 at 2.77 Å) [CrTe₆ octahedron, angles 86 to 93°]", "Te1": "2 Cr at 2.76 Å, 1 Mn at 2.85 Å and 3 Na (1 at 3.14 and 2 at 3.18 Å)", "Te2": "2 Cr at 2.76 and 2.77 Å, 1 Mn at 2.82 Å and 3 Na (1 at 3.17, 1 at 3.20 and 1 at 3.21 Å)"}, "shortest_distances_of_other_pairs_Å": {"Na–Na": 3.98}, "lowest_mixture_of_other_formulas": [{"formula": "NaCrTe2", "space_group": "P-3m1", "share_of_atoms": 0.667, "formation_energy_eV_per_atom": -0.754, "structure_is_from": "OQMD"}, {"formula": "Na2MnTe2", "space_group": "Ibam", "share_of_atoms": 0.208, "formation_energy_eV_per_atom": -0.93, "structure_is_by_analogy": true}, {"formula": "MnTe2", "space_group": "P-3m1", "share_of_atoms": 0.125, "formation_energy_eV_per_atom": -0.41, "structure_is_by_analogy": true}], "energy_above_that_mixture_meV_per_atom": 24}, "structure": {"cell": {"a": 7.02, "b": 12.166, "c": 7.715, "beta": 107.86}, "sites": [["Na", "2a", 0, 0, 0], ["Na", "4g", 0, 0.3366, 0], ["Mn", "2d", 0, 0.5, 0.5], ["Cr", "4h", 0, 0.1666, 0.5], ["Te", "4i", 0.2268, 0, 0.7069], ["Te", "8j", 0.2388, 0.3299, 0.7056]], "relaxed_in": "r²SCAN+rVV10", "before_relaxation": {"source": "a calculated one from the Alexandria database", "space_group": "C2/m", "cell": {"a": 7.06, "b": 12.239, "c": 7.812, "beta": 107.68}, "sites": [["Na", "2a", 0, 0, 0], ["Na", "4g", 0, 0.335, 0], ["Mn", "2d", 0, 0.5, 0.5], ["Cr", "4h", 0, 0.1666, 0.5], ["Te", "4i", 0.228, 0, 0.7005], ["Te", "8j", 0.2358, 0.331, 0.6999]]}}, "notes_on_the_results": {"notes": ["Through its 6 Te, each Na shares edges with 6 Na, 2 Mn and 4 Cr, and corners with 2 Mn and 4 Cr. Through its 6 Te, Mn shares edges with 6 Na and 6 Cr, and corners with 6 Na. Through its 6 Te, Cr shares edges with 6 Na, 3 Mn and 3 Cr, and corners with 6 Na.", "The formation energy is relative to bcc Na, antiferromagnetic δ-Mn (lower in r²SCAN+rVV10 than its usual form), antiferromagnetic bcc Cr and trigonal Te.", "The MnTe₂ in the mixture lies 5 meV per atom below a measured form, which is in space group Pa-3 (COD 1011352)."], "on_the_method": {"known_error": "On compounds with a large volume per atom in our tests, it missed measured formation enthalpies by 0.06 eV per atom and volumes by 1.7% on average. Its competing phases and elements may have used any of our builds. Put on one zero, their energies agreed within 0.13 meV per atom in nine of ten, but about one magnetic run in fifty ended in another state."}}, "run_times": {"relaxation_and_ground_state": ["The learned potential PET-OMat, first guess at the structure, which DFT may not use (12 atoms): 7 s on 4 vCPUs (Intel Xeon).", "r²SCAN+rVV10 single point (12 atoms, 32 k-points, spin-polarised): 36 s on 4 vCPUs (Intel Xeon).", "r²SCAN+rVV10 single point, 18 runs (spin-polarised): from 10 s (24 atoms, 80 k-points, light settings) to 3.5 min (48 atoms, 80 k-points) on 16 vCPUs, summing to 14 min.", "r²SCAN+rVV10 relaxation (12 atoms, 135 k-points, spin-polarised, 5 steps): 13 s on 16 vCPUs (AMD EPYC).", "r²SCAN+rVV10 single point with band energies, 2 runs (12 atoms, 320 k-points, spin-polarised): 33 s (bands at 227 k-points) and 64 s (bands at 28 k-points) on 16 vCPUs.", "r²SCAN+rVV10 single point with density of states (12 atoms, 4×4×4 k-mesh, 8×8×8 k-mesh for the density of states, spin-polarised): 22 s on 16 vCPUs (Intel Xeon).", "r²SCAN+rVV10+SOC single point with density of states (12 atoms, 4×4×4 k-mesh, 8×8×8 k-mesh for the density of states): 94 s on 16 vCPUs (Intel Xeon).", "Together these used 4.8 vCPU-hours."]}}